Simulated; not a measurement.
{"formula": "Y3Co2Al7", "space_group": "R-3m", "property": "magnetic ground state among collinear orders", "method": {"name": "r²SCAN", "program": "dft", "known_error": "On metals of V to Ni other than oxides and halides in our tests, it told rightly whether a magnet has a net moment or is an antiferromagnet in 82 of 96, made strong magnets' net moments 14% too large on average, and gave moments to 13 of 22 that have no magnetic order. Its competing phases and elements may have used any of our builds. Put on one zero, their energies agreed within 0.13 meV per atom in nine of ten, but about one magnetic run in fifty ended in another state."}, "notes": ["The moments are spins alone, and a site's is that within a sphere whose radius is about 0.4 of its atom's shortest bond.", "A label such as Y1 counts that element's sites, in the structure's order.", "Moments that are too large can reverse the polarisation's sign, as they do in iron.", "r²SCAN puts the magnetic metals Cr, Fe and Co too low in energy beside many of their compounds, so one that has been made can seem unstable, most of all where that element is among its competing phases.", "In our tests r²SCAN made most magnetic metals' net moments too large, a few by over half. A weak moment can be several times too large, and even a large one may not be real."], "caution": "Some of these results are doubtful; see the notes after them.", "values": {"magnetic_order": "ferromagnetic", "kind_of_order_is_decided_in_this_method": false, "net_moment_μB_per_formula_unit": 2.45, "magnetisation_T": 0.13, "site_moments_μB": {"Y1": -0.05, "Y2": 0.05, "Co": 1.24}, "spin_polarisation_at_fermi_level_percent": -24, "list_of_orders_from_another_structure_or_filling": [{"order": "spins opposed in 1/3 of the Co–Co pairs at 3.13 Å, 2/3 at 6.27 Å and none at 8.37 Å", "energy_meV_per_magnetic_atom": -10.8}, {"order": "spins opposed in 1/3 of the Co–Co pairs at 3.13 Å, all at 6.27 Å and none at 8.37 Å", "energy_meV_per_magnetic_atom": -7.2}, {"order": "spins opposed in 1/3 of the Co–Co pairs at 3.13 Å, all at 6.27 Å and all at 8.37 Å", "energy_meV_per_magnetic_atom": -3.9}, {"order": "parallel spins", "energy_meV_per_magnetic_atom": 0}, {"order": "spins opposed in all of the Co–Co pairs at 3.13 Å, all at 6.27 Å and none at 8.37 Å (0.6 μB on Co)", "energy_meV_per_magnetic_atom": 79}]}, "structure": {"cell": {"a": 5.437, "c": 25.415}, "sites": [["Y", "3a", 0, 0, 0], ["Y", "6c", 0, 0, 0.1444], ["Co", "6c", 0, 0, 0.3347], ["Al", "3b", 0, 0, 0.5], ["Al", "18h", 0.1646, 0.8354, 0.2581]], "relaxed_in": "r²SCAN", "starting_structure": "a calculated one from the Open Quantum Materials Database"}, "ground_state": {"method": "r²SCAN", "program": "dft", "energy_above_hull_meV_per_atom": 54}, "notes_on_the_results": {"notes": ["By their coarse meshes of k-points, the list's energies can be several meV off.", "The runs in the list of orders had another structure, spin state or filling of the orbitals than the ground state, so their energies don't measure the coupling of its spins.", "The polarisation is averaged over about 0.1 eV, and is negative since it favours the minority spin.", "The magnetic order is undecided, since an order that lay near or below parallel spins in rougher runs has no final run on this structure. The values are for the lowest that has one.", "This is the lowest state found from ten collinear starts. The list's distances and energies, per Co, are from rougher runs with fewer k-points, on the structure to which parallel spins first relaxed. With the two compared states relaxed and with the full k-points, the best other state lies 26 meV per Co higher. The list leaves out further states, from +1.8 up.", "Parallel spins gain 56 meV per Co by a distortion that changes the crystal's symmetry, to which an opposed order led.", "A distortion to a lower symmetry shifts atoms by up to 0.10 Å, which is averaged out in the structure that is given.", "Another order, which lay 7.2 meV per Co below parallel spins in the rougher runs, has no final run on this state's structure. So their lead may be smaller."]}}